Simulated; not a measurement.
{"formula": "Cs2TcI6", "space_group": "Fm-3m", "property": "effective masses", "method": {"name": "r²SCAN+rVV10 without spin–orbit coupling or phonons, as the bare bands' conductivity masses, averaged over each edge's carriers at 300 K", "program": "The DFT code and BoltzTraP2 26.3.1", "known_error": "We have no test on magnets, whose masses depend strongly on the functional."}, "notes": ["The distance to the next band is the least at one k-point, among the states within 0.1 eV of the edge.", "The masses are averaged over magnetic domains.", "Spin–orbit coupling on its heavy atoms can change the masses markedly.", "The moments are held in their order, which a real crystal may have lost at 300 K. Another order, even of nearly the same energy, can halve or double a heavy mass.", "The remaining notes are on the crystal's structure and ground state.", "Without a U, the gap in r²SCAN+rVV10 of a compound with moments on an open d shell can be several times too narrow.", "With spin–orbit coupling a gap in r²SCAN+rVV10 is usually too narrow, so it needn't be nearer the real one than the gap without.", "r²SCAN+rVV10 can choose the wrong magnetic order, or give one to a crystal that really has none."], "caution": "The crystal's structure or ground state is in some doubt; see the notes after the results.", "structure": {"cell": {"a": 11.39}, "sites": [["Cs", "8c", 0.25, 0.25, 0.25], ["Tc", "4a", 0, 0, 0], ["I", "24e", 0.241, 0, 0]], "relaxed_in": "r²SCAN+rVV10", "starting_structure": "a calculated one from the Materials Project"}, "values": {"electron_mass_mₑ": 1.5, "electron_density_of_states_mass_mₑ": 2.1, "effective_density_of_conduction_states_at_300_K_per_cm3": 7.6e+19, "distance_to_the_next_conduction_band_of_its_spin_eV": 0.13, "hole_mass_mₑ": 1.1, "hole_density_of_states_mass_mₑ": 2.9, "effective_density_of_valence_states_at_300_K_per_cm3": 1.2e+20, "distance_to_the_next_valence_band_of_its_spin_eV": 0.0}, "ground_state": {"method": "r²SCAN+rVV10", "program": "dft", "energy_above_hull_meV_per_atom": 0, "magnetic_order": "antiferromagnetic"}, "notes_on_the_results": {"notes": ["The magnetic cell is twice as large as the crystal's primitive cell. That folds the bands, so the next band can be the same one, brought from another wavevector.", "The remaining notes are on the crystal's structure and ground state.", "The ground state's band edges weren't searched for again with spin–orbit coupling, so its gap with that may be too wide."]}, "run_times": {"this_property": ["r²SCAN+rVV10 single point with band energies, 6 runs (18 atoms, 64 k-points, spin-polarised): from 23 s (bands at 16 k-points) to 3.6 min (bands at 242 k-points) on 16 vCPUs, summing to 10 min.", "BoltzTraP2, band interpolation and Boltzmann transport (18 atoms, 22 bands, 410 irreducible k-points): 8 s on 4 vCPUs (Intel Xeon).", "Together these used 2.7 vCPU-hours."]}}